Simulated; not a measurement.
{"formula": "Na4CuAuAs2", "space_group": "C2/m", "property": "lattice thermal conductivity", "of": {"temperature_K": 300}, "method": {"name": "the phonons' Boltzmann equation with three-phonon, four-phonon and isotope scattering, and wave-like tunnelling between branches, on forces from r²SCAN", "program": "The DFT code, phono3py 4.13 and FourPhonon 1.3, with our own scripts for the force constants", "known_error": "In our test of r²SCAN near 300 K on 44 crystals that are bonded in three dimensions, it lay typically 13% above single crystals' measured values and 50% above polycrystals', and one in ten was off by a factor of 2."}, "notes": ["Cu and Au are ordered here on sites with like surroundings, over which a real sample may mix them at random. The conductivity is the ordered model's. Scattering by disorder is left out, so the disordered alloy's may be several times lower, above all where it mixes unlike masses.", "The conductivity is a mean over directions, for the perfect lattice as it is at 0 K, whether or not that survives to this temperature.", "The force constants were fitted to the forces in 178 randomly displaced supercells, with Born charges found by perturbation theory with r²SCAN.", "The strongest bonds set the cubic forces' share, which says little of a loosely held atom.", "The carriers' medians are weighted by the heat that each mode carries, and that of the free path needn't be the product of the other two. These medians follow whichever modes still carry the heat, so more scattering can raise them.", "Branches are counted from the lowest at each wavevector.", "The phonons' mesh has 1,386 wavevectors, and a listed mode's share of the heat is that of all its equivalent wavevectors together. The modes nearest Γ also stand for the longer waves that the mesh misses, so their shares, and those of the lowest frequencies, depend on the mesh.", "Tunnelling between branches is in the conductivity, and is left out of the shares of the heat and of the medians.", "Wavevectors q are in the reciprocal axes of the conventional cell.", "The values leave out spin–orbit coupling.", "The remaining notes are on the crystal's structure and ground state.", "With spin–orbit coupling a gap in r²SCAN is usually too narrow, so it needn't be nearer the real one than the gap without."], "values": {"conductivity_W_per_m_K": 1.5, "conductivity_by_axis_W_per_m_K": {"a": 1.5, "b": 1.3, "c": 1.7}, "principal_conductivities_W_per_m_K": [1.3, 1.4, 1.7], "isotopically_pure_conductivity_W_per_m_K": 1.5, "conductivity_in_100_nm_grains_W_per_m_K": 1.2, "conductivity_by_axis_within_one_100_nm_grain_W_per_m_K": {"a": 1.1, "b": 1.0, "c": 1.4}, "frequency_below_which_heat_is_carried_in_100_nm_grains_cm-1": {"50%": 41, "90%": 138}, "percent_of_heat_by_the_lowest_three_branches_in_100_nm_grains": 69, "lattice_thermal_diffusivity_mm2_per_s": 0.8, "isochoric_heat_capacity_MJ_per_m3_K": 1.86, "heat_carriers": {"median_free_path_nm": 17, "median_speed_km_per_s": 1.7, "median_lifetime_ps": 8.7, "percent_of_heat_capacity_that_carries_half_the_heat": 0.89}, "frequency_below_which_heat_is_carried_cm-1": {"50%": 35, "90%": 125}, "percent_of_heat_by_frequency_cm-1": {"0 to 20": 20, "20 to 40": 39, "40 to 60": 15, "60 to 80": 8, "80 to 100": 3, "100 to 120": 4, "120 to 140": 3, "140 to 160": 3, "over 160": 5}, "percent_of_heat_by_branch": {"1": 24, "2": 27, "3": 24, "4": 4, "5": 3, "6": 1, "7 to 24": 15}, "modes_that_carry_the_most_heat": [{"branch": 3, "at": "q = (1/9, 0, 0)", "equivalent_wavevectors": 2, "frequency_cm-1": 19, "speed_km_per_s": 3.6, "lifetime_ps": 44, "percent_of_heat": 2.6}, {"branch": 2, "at": "q = (1/9, 0, 0)", "equivalent_wavevectors": 2, "frequency_cm-1": 14, "speed_km_per_s": 2.7, "lifetime_ps": 65, "percent_of_heat": 2.1}, {"branch": 3, "at": "q = (0, 1/7, 0)", "equivalent_wavevectors": 2, "frequency_cm-1": 20, "speed_km_per_s": 3.5, "lifetime_ps": 35, "percent_of_heat": 2.1}, {"branch": 2, "at": "q = (1/9, 1/7, 0)", "equivalent_wavevectors": 4, "frequency_cm-1": 18, "speed_km_per_s": 2.3, "lifetime_ps": 44, "percent_of_heat": 1.9}, {"branch": 2, "at": "q = (0, 0, 1/11)", "equivalent_wavevectors": 2, "frequency_cm-1": 15, "speed_km_per_s": 2.6, "lifetime_ps": 54, "percent_of_heat": 1.9}, {"branch": 3, "at": "q = (1/9, 1/7, 0)", "equivalent_wavevectors": 4, "frequency_cm-1": 24, "speed_km_per_s": 3.0, "lifetime_ps": 24, "percent_of_heat": 1.7}, {"branch": 1, "at": "q = (1/9, 1/7, 0)", "equivalent_wavevectors": 4, "frequency_cm-1": 16, "speed_km_per_s": 2.4, "lifetime_ps": 34, "percent_of_heat": 1.6}, {"branch": 3, "at": "q = (0, 0, 1/11)", "equivalent_wavevectors": 2, "frequency_cm-1": 21, "speed_km_per_s": 3.7, "lifetime_ps": 23, "percent_of_heat": 1.6}], "heat_capacity_weighted_anharmonic_linewidth_percent_of_frequency": 3.3, "cubic_forces_at_classical_thermal_displacements_percent_of_harmonic": 25, "four_phonon_percent_of_heat_carrying_phonons_scattering": 12, "tunnelling_percent_of_conductivity": 10}, "structure": {"cell": {"a": 7.168, "b": 8.799, "c": 5.432, "beta": 91.37}, "sites": [["Na", "8j", 0.1483, 0.3235, 0.2533], ["Cu", "2a", 0, 0, 0], ["Au", "2c", 0, 0, 0.5], ["As", "4i", 0.2791, 0, 0.2313]], "relaxed_in": "r²SCAN", "starting_structure": "a calculated one from the Open Quantum Materials Database"}, "ground_state": {"method": "r²SCAN", "program": "dft", "energy_above_hull_meV_per_atom": 0, "magnetic_order": "none"}, "notes_on_the_results": {"notes": ["The direction of the lowest principal value lies along b.", "The conductivity would be 13% higher without four-phonon scattering, and unchanged in the relaxation-time approximation.", "Our own correction for the longest sound waves, which phono3py's mesh samples poorly, gives 11% of the conductivity.", "The grains' walls are taken to scatter every phonon. The conductivity in grains includes 0.16 W/(m K) of tunnelling, which was calculated again with the walls' scattering added to the modes' widths. The values by axis within one grain include tunnelling.", "Tunnelling isn't calculated again for the mean values without four-phonon scattering and with one isotope of each element, but is held at 0.15 W/(m K).", "By the fitted force constants, the lowest optical mode at Γ is 64 cm⁻¹, moving the atoms mostly along b, with 59% of its kinetic energy on Au, 17% on As and 14% on Cu; and the lowest mode of the waves that double the cell, at q = (0, 0, 1/2), is 39 cm⁻¹, moving the atoms mostly along b, with 85% of its kinetic energy on Au. Under 40 cm⁻¹ the fit can be off by tens of cm⁻¹, and can hide a weak instability. A mode can be low because its atoms are heavy, so these shares needn't show which atom is held most loosely.", "A separate calculation of its harmonic spectrum, by frozen waves, found no imaginary mode at its own wavevectors.", "The remaining notes are on the crystal's structure and ground state.", "At its size, the gap in r²SCAN is typically 20 to 40% too narrow, by our tests, and can be under half the real one."]}, "run_times": {"this_property": ["Drawing of randomly displaced supercells: 1 s on 4 vCPUs (AMD EPYC).", "r²SCAN single point, 70 runs: from 5 s (24 atoms, 24 k-points) to 25 s (40 atoms, 9 k-points) on 16 vCPUs, summing to 14 min.", "r²SCAN single point, 112 runs: from 8 s (24 atoms, 12 k-points) to 40 s (32 atoms, 12 k-points) on 4 vCPUs (AMD EPYC), summing to 33 min.", "r²SCAN DFPT permittivity and Born charges with their ground state (8 atoms, 144 k-points, 624-point k-mesh for the density and further k-points of its own for the field's response): 2.5 min on 16 vCPUs (Intel Xeon).", "phono3py and FourPhonon, phonon Boltzmann transport with three-phonon scattering and randomly sampled four-phonon processes, after a fit of force constants to given forces (8 atoms, 1,386 three-phonon q-points): 4.8 min on 16 vCPUs (Intel Xeon).", "Together these used 7.8 vCPU-hours."]}}